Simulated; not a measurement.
{"series": "On amorphous HfOF₂, one Hf atom takes one Cl after another", "what_changes": "their number", "about": "These values are gathered from the members' own records, and the series may have further members that aren't given here. A pair of members is compared in the methods that have both. The methods disagree on it if two put it in opposite orders, each by more than any stated margin, and it's otherwise too close to tell if one is within that margin. Signs are counted likewise. A percentage is null where the mean size is within the margin. Agreement between methods doesn't show that they're right.", "quantities": [{"quantity": "the energy to take up the last ligand from its acid, in eV", "methods_and_checks": ["A model of a step in thermal atomic layer etching. Materials and reagents are varied systematically, so this pair needn't be a known or workable etch. Each value is the energy of its equation's right side less the left, so a large positive one is a very unfavourable step. What isn't in square brackets is a gas. Each gas is the one written molecule, though some would condense or form dimers, as those of Al and Ga do strongly. Plane-wave PAW DFT, with no zero-point terms. Learned potentials proposed the structures, r²SCAN+rVV10 converged them, and any other method is a single point on those. RPBE has no dispersion term, so can put a state that dispersion binds, as it does a large adsorbed molecule, far too high. This sort missed our check against the temperatures at which chlorosilanes and TiCl₄ begin to etch fluoride powders, which tests only an order. Over 17 cases, the energy of an atom's whole removal from one flat face in r²SCAN+rVV10 put 28 of 38 like pairs (74%) in the measured order, where the mark was 75% and chance gives 50%. Those cases rest on seven slabs, and no other ligand or sort of surface was tested. With two or more ligands on the atom, one search alone can miss a far lower form. "], "members": [{"member": "1", "note": "[surface] + HCl → [Hf with 1 Cl] + HF. It starts from a rebuilt surface, 0.24 eV below the prepared one in r²SCAN+rVV10, in which the Hf atom has moved 2.1 Å and has 6 F and 1 O as neighbours. Its own record lists a doubt.", "r²SCAN+rVV10": 0.25, "HSE06-D3(BJ)": 0.15, "rev-vdW-DF2": 0.26, "RPBE": 0.31, "ωB97M-V": 0.23}, {"member": "2", "note": "[Hf with 1 Cl] + HCl → [Hf with 2 Cl] + HF. It starts from a rebuilt surface, 0.24 eV below the prepared one in r²SCAN+rVV10, in which the Hf atom has moved 2.1 Å and has 6 F and 1 O as neighbours. With 2 Cl, 1 of the surface's own F has gone to a new site, and that state's energy includes this, on which the methods can differ much. Its own record lists a doubt.", "r²SCAN+rVV10": 0.37, "rev-vdW-DF2": 0.25, "ωB97M-V": 0.37}, {"member": "3", "note": "[Hf with 2 Cl] + HCl → [Hf with 3 Cl] + HF. It starts from a rebuilt surface, 0.24 eV below the prepared one in r²SCAN+rVV10, in which the Hf atom has moved 2.1 Å and has 6 F and 1 O as neighbours. With 2 Cl, 1 of the surface's own F has gone to a new site, and that state's energy includes this, on which the methods can differ much. With 3 Cl, 1 of the surface's own F has gone to a new site, and that state's energy includes this, on which the methods can differ much. Its own record lists a doubt.", "r²SCAN+rVV10": 0.31, "HSE06-D3(BJ)": 0.2, "RPBE": 0.58, "ωB97M-V": 0.29}, {"member": "4", "note": "[Hf with 3 Cl] + HCl → [Hf with 4 Cl] + HF. It starts from a rebuilt surface, 0.24 eV below the prepared one in r²SCAN+rVV10, in which the Hf atom has moved 2.1 Å and has 6 F and 1 O as neighbours. With 3 Cl, 1 of the surface's own F has gone to a new site, and that state's energy includes this, on which the methods can differ much. Its own record lists a doubt.", "r²SCAN+rVV10": 0.53, "HSE06-D3(BJ)": 0.44, "rev-vdW-DF2": 0.57, "ωB97M-V": 0.45}]}, {"quantity": "the energy for the atom to leave with its ligands, in eV", "methods_and_checks": ["A model of a step in thermal atomic layer etching. Materials and reagents are varied systematically, so this pair needn't be a known or workable etch. Each value is the energy of its equation's right side less the left, so a large positive one is a very unfavourable step. What isn't in square brackets is a gas. Each gas is the one written molecule, though some would condense or form dimers, as those of Al and Ga do strongly. Plane-wave PAW DFT, with no zero-point terms. Learned potentials proposed the structures, r²SCAN+rVV10 converged them, and any other method is a single point on those. RPBE has no dispersion term, so can put a state that dispersion binds, as it does a large adsorbed molecule, far too high. This sort missed our check against the temperatures at which chlorosilanes and TiCl₄ begin to etch fluoride powders, which tests only an order. Over 17 cases, the energy of an atom's whole removal from one flat face in r²SCAN+rVV10 put 28 of 38 like pairs (74%) in the measured order, where the mark was 75% and chance gives 50%. Those cases rest on seven slabs, and no other ligand or sort of surface was tested. With two or more ligands on the atom, one search alone can miss a far lower form. "], "members": [{"member": "1", "note": "[Hf with 1 Cl] → [vacancy] + HfF₃Cl. It starts from a rebuilt surface, 0.24 eV below the prepared one in r²SCAN+rVV10, in which the Hf atom has moved 2.1 Å and has 6 F and 1 O as neighbours. Its own record lists a doubt.", "r²SCAN+rVV10": 3.12, "HSE06-D3(BJ)": 2.62, "rev-vdW-DF2": 2.2, "ωB97M-V": 3.23}, {"member": "2", "note": "[Hf with 2 Cl] → [vacancy] + HfF₂Cl₂. It starts from a rebuilt surface, 0.24 eV below the prepared one in r²SCAN+rVV10, in which the Hf atom has moved 2.1 Å and has 6 F and 1 O as neighbours. With 2 Cl, 1 of the surface's own F has gone to a new site, and that state's energy includes this, on which the methods can differ much. Its own record lists a doubt.", "r²SCAN+rVV10": 2.94, "HSE06-D3(BJ)": 2.6, "rev-vdW-DF2": 2.15, "RPBE": 0.21, "ωB97M-V": 3.05}, {"member": "3", "note": "[Hf with 3 Cl] → [vacancy] + HfFCl₃. It starts from a rebuilt surface, 0.24 eV below the prepared one in r²SCAN+rVV10, in which the Hf atom has moved 2.1 Å and has 6 F and 1 O as neighbours. With 3 Cl, 1 of the surface's own F has gone to a new site, and that state's energy includes this, on which the methods can differ much. Its own record lists a doubt.", "r²SCAN+rVV10": 2.82, "HSE06-D3(BJ)": 2.53, "rev-vdW-DF2": 2.04, "RPBE": -0.15, "ωB97M-V": 2.96}, {"member": "4", "note": "[Hf with 4 Cl] → [vacancy] + HfCl₄. It starts from a rebuilt surface, 0.24 eV below the prepared one in r²SCAN+rVV10, in which the Hf atom has moved 2.1 Å and has 6 F and 1 O as neighbours. Its own record lists a doubt.", "r²SCAN+rVV10": 2.49, "HSE06-D3(BJ)": 2.21, "rev-vdW-DF2": 1.68, "ωB97M-V": 2.7}]}, {"quantity": "the energy of the whole removal from this site, in eV", "methods_and_checks": ["A model of a step in thermal atomic layer etching. Materials and reagents are varied systematically, so this pair needn't be a known or workable etch. Each value is the energy of its equation's right side less the left, so a large positive one is a very unfavourable step. What isn't in square brackets is a gas. Each gas is the one written molecule, though some would condense or form dimers, as those of Al and Ga do strongly. Plane-wave PAW DFT, with no zero-point terms. Learned potentials proposed the structures, r²SCAN+rVV10 converged them, and any other method is a single point on those. RPBE has no dispersion term, so can put a state that dispersion binds, as it does a large adsorbed molecule, far too high. This sort missed our check against the temperatures at which chlorosilanes and TiCl₄ begin to etch fluoride powders, which tests only an order. Over 17 cases, the energy of an atom's whole removal from one flat face in r²SCAN+rVV10 put 28 of 38 like pairs (74%) in the measured order, where the mark was 75% and chance gives 50%. Those cases rest on seven slabs, and no other ligand or sort of surface was tested. With two or more ligands on the atom, one search alone can miss a far lower form. "], "members": [{"member": "1", "note": "[surface] + HCl → [vacancy] + HfF₃Cl + HF. It starts from a rebuilt surface, 0.24 eV below the prepared one in r²SCAN+rVV10, in which the Hf atom has moved 2.1 Å and has 6 F and 1 O as neighbours. Its own record lists a doubt.", "r²SCAN+rVV10": 3.37, "HSE06-D3(BJ)": 2.77, "rev-vdW-DF2": 2.46, "ωB97M-V": 3.46}, {"member": "2", "note": "[surface] + 2 HCl → [vacancy] + HfF₂Cl₂ + 2 HF. It starts from a rebuilt surface, 0.24 eV below the prepared one in r²SCAN+rVV10, in which the Hf atom has moved 2.1 Å and has 6 F and 1 O as neighbours. Its own record lists a doubt.", "r²SCAN+rVV10": 3.56, "HSE06-D3(BJ)": 2.89, "rev-vdW-DF2": 2.67, "ωB97M-V": 3.65}, {"member": "3", "note": "[surface] + 3 HCl → [vacancy] + HfFCl₃ + 3 HF. It starts from a rebuilt surface, 0.24 eV below the prepared one in r²SCAN+rVV10, in which the Hf atom has moved 2.1 Å and has 6 F and 1 O as neighbours. Its own record lists a doubt.", "r²SCAN+rVV10": 3.75, "HSE06-D3(BJ)": 3.02, "rev-vdW-DF2": 2.88, "ωB97M-V": 3.84}, {"member": "4", "note": "[surface] + 4 HCl → [vacancy] + HfCl₄ + 4 HF. It starts from a rebuilt surface, 0.24 eV below the prepared one in r²SCAN+rVV10, in which the Hf atom has moved 2.1 Å and has 6 F and 1 O as neighbours. Its own record lists a doubt.", "r²SCAN+rVV10": 3.95, "HSE06-D3(BJ)": 3.14, "rev-vdW-DF2": 3.09, "ωB97M-V": 4.04}]}, {"quantity": "the energy to take up the last ligand from another reagent, in eV", "methods_and_checks": ["A model of a step in thermal atomic layer etching. Materials and reagents are varied systematically, so this pair needn't be a known or workable etch. Each value is the energy of its equation's right side less the left, so a large positive one is a very unfavourable step. What isn't in square brackets is a gas. Each gas is the one written molecule, though some would condense or form dimers, as those of Al and Ga do strongly. Plane-wave PAW DFT, with no zero-point terms. Learned potentials proposed the structures, r²SCAN+rVV10 converged them, and any other method is a single point on those. RPBE has no dispersion term, so can put a state that dispersion binds, as it does a large adsorbed molecule, far too high. This sort missed our check against the temperatures at which chlorosilanes and TiCl₄ begin to etch fluoride powders, which tests only an order. Over 17 cases, the energy of an atom's whole removal from one flat face in r²SCAN+rVV10 put 28 of 38 like pairs (74%) in the measured order, where the mark was 75% and chance gives 50%. Those cases rest on seven slabs, and no other ligand or sort of surface was tested. With two or more ligands on the atom, one search alone can miss a far lower form. "], "members": [{"member": "1", "note": "[surface] + SiCl₄ → [Hf with 1 Cl] + SiFCl₃. It starts from a rebuilt surface, 0.24 eV below the prepared one in r²SCAN+rVV10, in which the Hf atom has moved 2.1 Å and has 6 F and 1 O as neighbours. Its own record lists a doubt.", "r²SCAN+rVV10": -0.3, "HSE06-D3(BJ)": -0.29, "rev-vdW-DF2": -0.22, "RPBE": -0.16, "ωB97M-V": -0.29}, {"member": "2", "note": "[Hf with 1 Cl] + SiCl₄ → [Hf with 2 Cl] + SiFCl₃. It starts from a rebuilt surface, 0.24 eV below the prepared one in r²SCAN+rVV10, in which the Hf atom has moved 2.1 Å and has 6 F and 1 O as neighbours. With 2 Cl, 1 of the surface's own F has gone to a new site, and that state's energy includes this, on which the methods can differ much. Its own record lists a doubt.", "r²SCAN+rVV10": -0.17, "HSE06-D3(BJ)": -0.29, "rev-vdW-DF2": -0.22, "ωB97M-V": -0.16}, {"member": "3", "note": "[Hf with 2 Cl] + SiCl₄ → [Hf with 3 Cl] + SiFCl₃. It starts from a rebuilt surface, 0.24 eV below the prepared one in r²SCAN+rVV10, in which the Hf atom has moved 2.1 Å and has 6 F and 1 O as neighbours. With 2 Cl, 1 of the surface's own F has gone to a new site, and that state's energy includes this, on which the methods can differ much. With 3 Cl, 1 of the surface's own F has gone to a new site, and that state's energy includes this, on which the methods can differ much. Its own record lists a doubt.", "r²SCAN+rVV10": -0.23, "HSE06-D3(BJ)": -0.23, "rev-vdW-DF2": -0.16, "ωB97M-V": -0.23}, {"member": "4", "note": "[Hf with 3 Cl] + SiCl₄ → [Hf with 4 Cl] + SiFCl₃. It starts from a rebuilt surface, 0.24 eV below the prepared one in r²SCAN+rVV10, in which the Hf atom has moved 2.1 Å and has 6 F and 1 O as neighbours. With 3 Cl, 1 of the surface's own F has gone to a new site, and that state's energy includes this, on which the methods can differ much. Its own record lists a doubt.", "r²SCAN+rVV10": -0.01, "HSE06-D3(BJ)": 0.0, "rev-vdW-DF2": 0.09, "ωB97M-V": -0.07}]}, {"quantity": "the energy of the whole removal from this site by that reagent, in eV", "methods_and_checks": ["A model of a step in thermal atomic layer etching. Materials and reagents are varied systematically, so this pair needn't be a known or workable etch. Each value is the energy of its equation's right side less the left, so a large positive one is a very unfavourable step. What isn't in square brackets is a gas. Each gas is the one written molecule, though some would condense or form dimers, as those of Al and Ga do strongly. Plane-wave PAW DFT, with no zero-point terms. Learned potentials proposed the structures, r²SCAN+rVV10 converged them, and any other method is a single point on those. RPBE has no dispersion term, so can put a state that dispersion binds, as it does a large adsorbed molecule, far too high. This sort missed our check against the temperatures at which chlorosilanes and TiCl₄ begin to etch fluoride powders, which tests only an order. Over 17 cases, the energy of an atom's whole removal from one flat face in r²SCAN+rVV10 put 28 of 38 like pairs (74%) in the measured order, where the mark was 75% and chance gives 50%. Those cases rest on seven slabs, and no other ligand or sort of surface was tested. With two or more ligands on the atom, one search alone can miss a far lower form. "], "members": [{"member": "1", "note": "[surface] + SiCl₄ → [vacancy] + HfF₃Cl + SiFCl₃. It starts from a rebuilt surface, 0.24 eV below the prepared one in r²SCAN+rVV10, in which the Hf atom has moved 2.1 Å and has 6 F and 1 O as neighbours. Its own record lists a doubt.", "r²SCAN+rVV10": 2.83, "HSE06-D3(BJ)": 2.33, "rev-vdW-DF2": 1.98, "RPBE": -0.03, "ωB97M-V": 2.94}, {"member": "2", "note": "[surface] + 2 SiCl₄ → [vacancy] + HfF₂Cl₂ + 2 SiFCl₃. It starts from a rebuilt surface, 0.24 eV below the prepared one in r²SCAN+rVV10, in which the Hf atom has moved 2.1 Å and has 6 F and 1 O as neighbours. Its own record lists a doubt.", "r²SCAN+rVV10": 2.47, "HSE06-D3(BJ)": 2.02, "rev-vdW-DF2": 1.71, "ωB97M-V": 2.61}, {"member": "3", "note": "[surface] + 3 SiCl₄ → [vacancy] + HfFCl₃ + 3 SiFCl₃. It starts from a rebuilt surface, 0.24 eV below the prepared one in r²SCAN+rVV10, in which the Hf atom has moved 2.1 Å and has 6 F and 1 O as neighbours. Its own record lists a doubt.", "r²SCAN+rVV10": 2.12, "HSE06-D3(BJ)": 1.71, "rev-vdW-DF2": 1.44, "ωB97M-V": 2.28}, {"member": "4", "note": "[surface] + 4 SiCl₄ → [vacancy] + HfCl₄ + 4 SiFCl₃. It starts from a rebuilt surface, 0.24 eV below the prepared one in r²SCAN+rVV10, in which the Hf atom has moved 2.1 Å and has 6 F and 1 O as neighbours. Its own record lists a doubt.", "r²SCAN+rVV10": 1.78, "HSE06-D3(BJ)": 1.4, "rev-vdW-DF2": 1.17, "ωB97M-V": 1.95}]}]}